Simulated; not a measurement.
{"formula": "Sc3In2Te6", "space_group": "C2/m", "property": "orbital make-up of the electronic states", "method": {"name": "r²SCAN+rVV10, with Löwdin's projections of the states", "program": "our DFT code", "known_error": "In our tests on 61 crystals, our DFT code and VASP agreed within 0.05 eV on a centre and 1 point on a share nine times in ten, but another choice of orbitals often changes a share by 10 to 60% of itself, and typically moves a centre by 0.1 eV, or by 0.3 for an early metal's d and 0.7 for a metal's p."}, "notes": ["Our DFT code projects the states on free atoms' orbitals, made orthogonal by Löwdin's method, and our own script averages over energy, so counts and shares are approximate.", "A shell's centre is the mean energy of the middle 80% of its filled states, over all its element's atoms, and its marks are the means around their 10% and 90% points. Its count includes its share of the bonds, so a formally empty shell has one too.", "Energies are from the Fermi level, and states are counted down to −17 eV. A shell may have gaps between its marks, so its centre is a mean and needn't be a level. Weight in a distant band can pull a mark far out, and the centre too.", "Densities of states are of both spins, and are converged to about 5%, except beside narrow peaks and in dips. Those at the Fermi level are averaged over about 0.1 eV, so beside a steep edge they take in its tail.", "The rest of the states lies in shells that aren't named, such as most elements' outer s, or in no orbital, as between the atoms. Most metals' empty p shells aren't projected on, so their neighbours' counts and shares take in part of that weight.", "The d shell of Sc is wide enough to take in part of the neighbours' states, so its weight in the filled states and at the Fermi level can be too high.", "These states are calculated without spin–orbit coupling, which would split In 5p and Te 5p."], "structure": {"cell": {"a": 7.225, "b": 12.505, "c": 7.883, "beta": 107.98}, "sites": [["Sc", "2a", 0, 0, 0], ["Sc", "4g", 0, 0.3307, 0], ["In", "4h", 0, 0.1662, 0.5], ["Te", "4i", 0.2581, 0, 0.7804], ["Te", "8j", 0.2416, 0.1671, 0.2246]], "relaxed_in": "r²SCAN+rVV10", "starting_structure": "a calculated one from the Alexandria database"}, "values": {"filled_shells": {"Sc 3d": {"electrons_per_atom": 1.7, "centre_eV": -2.29, "lower_mark_eV": null, "upper_mark_eV": -0.6}, "In 5s": {"electrons_per_atom": 1.6, "centre_eV": -3.74, "lower_mark_eV": -7.0, "upper_mark_eV": -0.3}, "In 5p": {"electrons_per_atom": 1.3, "centre_eV": null, "lower_mark_eV": null, "upper_mark_eV": -2.1}, "Te 5s": {"electrons_per_atom": 1.7, "centre_eV": -11.04, "lower_mark_eV": -11.6, "upper_mark_eV": -9.4}, "Te 5p": {"electrons_per_atom": 4.6, "centre_eV": -2.57, "lower_mark_eV": -4.5, "upper_mark_eV": -1.1}}, "states_at_the_fermi_level_per_eV_per_atom": 0.29, "mean_states_per_eV_per_atom_in_ranges_from_the_fermi_level": {"−1.5 to 0 eV": 0.41, "−0.3 to 0 eV": 0.34, "0 to 0.3 eV": 0.19, "0 to 1.5 eV": 0.28}, "shares_at_the_fermi_level_percent": {"Te 5p": 37, "In 5s": 31, "Sc 3d": 25, "Te 5s": 2, "In 5p": 1, "the rest": 3}, "states_at_the_fermi_level_per_eV_per_atom_of_its_element": {"Sc 3d": 0.27, "In 5s": 0.5, "In 5p": 0.019, "Te 5s": 0.012, "Te 5p": 0.2}}, "ground_state": {"method": "r²SCAN+rVV10", "program": "our DFT code", "energy_above_hull_meV_per_atom": 42, "magnetic_order": "none"}, "notes_on_the_results": {"notes": ["Part of In 5p lies far down, among the s bands, which pull its lower mark down to −11.2 eV, and can pull its centre too, which comes out at −5.09 eV, so neither is given as a value.", "Part of Sc 3d lies far down, among the s bands, which pull its lower mark down to −7.0 eV, so that isn't given as a value.", "Within 1.5 eV of the Fermi level the density of states, per eV and atom and averaged over about 0.1 eV, is highest (1.27) at the upper end of that range. Within 1.5 eV of the Fermi level it is lowest (0.034) at +0.80 eV."]}, "run_times": {"this_property": ["Our DFT code, r²SCAN+rVV10 single point with density of states (11 atoms, 180 k-points, 1,089-point k-mesh for the density of states): 56 s on 16 vCPUs (AMD EPYC)."]}}